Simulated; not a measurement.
{"formula": "Y2Ir3CuGa4", "space_group": "P-4m2", "property": "orbital make-up of the electronic states", "method": {"name": "r²SCAN, with Löwdin's projections of the states", "program": "our DFT code", "known_error": "In our tests on 61 crystals, our DFT code and VASP agreed within 0.05 eV on a centre and 1 point on a share nine times in ten, but another choice of orbitals often changes a share by 10 to 60% of itself, and typically moves a centre by 0.1 eV, or by 0.3 for an early metal's d and 0.7 for a metal's p."}, "notes": ["Our DFT code projects the states on free atoms' orbitals, made orthogonal by Löwdin's method, and our own script averages over energy, so counts and shares are approximate.", "A shell's centre is the mean energy of the middle 80% of its filled states, over all its element's atoms, and its marks are the means around their 10% and 90% points. Its count includes its share of the bonds, so a formally empty shell has one too.", "Energies are from the Fermi level, and states are counted down to −12 eV, or −17 for Y 4d, Ga 4s and Ga 4p. A shell may have gaps between its marks, so its centre is a mean and needn't be a level. Weight in a distant band can pull a mark far out, and the centre too.", "Densities of states are of both spins, and are converged to about 5%, except beside narrow peaks and in dips. Those at the Fermi level are averaged over about 0.1 eV, so beside a steep edge they take in its tail.", "The rest of the states lies in shells that aren't named, such as most elements' outer s, or in no orbital, as between the atoms. Most metals' empty p shells aren't projected on, so their neighbours' counts and shares take in part of that weight.", "The d shell of Y is wide enough to take in part of the neighbours' states, so its weight in the filled states and at the Fermi level can be too high.", "These states are calculated without spin–orbit coupling, which would split Ir 5d."], "structure": {"cell": {"a": 4.013, "c": 10.937}, "sites": [["Y", "2g", 0, 0.5, 0.2525], ["Ir", "1a", 0, 0, 0], ["Ir", "2g", 0, 0.5, 0.641], ["Cu", "1b", 0.5, 0.5, 0], ["Ga", "1c", 0.5, 0.5, 0.5], ["Ga", "1d", 0, 0, 0.5], ["Ga", "2g", 0, 0.5, 0.8686]], "relaxed_in": "r²SCAN", "starting_structure": "a calculated one from the Alexandria database"}, "values": {"filled_shells": {"Y 4d": {"electrons_per_atom": 1.9, "centre_eV": -2.94, "lower_mark_eV": -6.9, "upper_mark_eV": -0.4}, "Ir 5d": {"electrons_per_atom": 8.1, "centre_eV": -2.8, "lower_mark_eV": -4.7, "upper_mark_eV": -1.3}, "Cu 3d": {"electrons_per_atom": 9.7, "centre_eV": -3.39, "lower_mark_eV": -4.4, "upper_mark_eV": -2.3}, "Ga 4s": {"electrons_per_atom": 1.1, "centre_eV": -7.24, "lower_mark_eV": -9.5, "upper_mark_eV": -2.6}, "Ga 4p": {"electrons_per_atom": 2.3, "centre_eV": -3.62, "lower_mark_eV": -7.1, "upper_mark_eV": -0.7}}, "states_at_the_fermi_level_per_eV_per_atom": 0.53, "mean_states_per_eV_per_atom_in_ranges_from_the_fermi_level": {"−1.5 to 0 eV": 0.43, "−0.3 to 0 eV": 0.53, "0 to 0.3 eV": 0.56, "0 to 1.5 eV": 0.53}, "shares_at_the_fermi_level_percent": {"Ga 4p": 31, "Ir 5d": 30, "Y 4d": 23, "Ga 4s": 4, "Cu 3d": 3, "the rest": 9}, "states_at_the_fermi_level_per_eV_per_atom_of_its_element": {"Y 4d": 0.61, "Ir 5d": 0.54, "Cu 3d": 0.16, "Ga 4s": 0.055, "Ga 4p": 0.41}}, "ground_state": {"method": "r²SCAN", "program": "our DFT code", "energy_above_hull_meV_per_atom": 61, "magnetic_order": "none"}, "notes_on_the_results": {"notes": ["Within 1.5 eV of the Fermi level the density of states, per eV and atom and averaged over about 0.1 eV, is highest (0.70) at the lower end of that range. Within 1.5 eV of the Fermi level it is lowest (0.37) at −1.30 eV."]}, "run_times": {"this_property": ["Our DFT code, r²SCAN single point with density of states (10 atoms, 324 k-points, 1,536-point k-mesh for the density of states): 36 s on 16 vCPUs (AMD EPYC)."]}}